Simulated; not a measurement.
{"formula": "Cs3Bi2Br9", "space_group": "P-3m1", "property": "point defect", "of": {"defect": "Co on Bi's site"}, "method": {"name": "r²SCAN+rVV10 supercell at one k-point, searched from several starting structures in PBEsol, corrected for its size, and set against HSE06's band edges", "program": "VASP 6.6.1, with our DFT code for the band edges and the permittivity, and pydefect 0.10.1 for the correction", "known_error": "Twenty-nine levels of Ti to Cu, nearly all in tetrahedral semiconductors, were 0.2 eV from measured ones on average, but both in gaps of over 3.5 eV were 0.8 too high; formation energies were 0.5 eV off for Schottky and Frenkel pairs, nearly all in halides, and a like calculation of neutral oxygen vacancies was 0.8 eV off."}, "notes": ["Charges from +2 to −2 were calculated, in a supercell of 56 atoms whose images lie 9.8 Å apart. There, at one mean-value k-point, away from Γ, VASP relaxed 26 defect structures with PBEsol, and then, with r²SCAN+rVV10, the best at each charge that the defect held. A relaxation stops, often at its first step in the second functional, once it is predicted to gain under 4 meV more in the first or 8 meV in the second, and that gain is counted. One that runs out of steps may have up to 50 meV left. The size correction (after Kumagai and Oba) uses a static permittivity taken as 9.5 to 9.7 by axis. In our DFT code's perturbation theory with r²SCAN a polar vibration is too near zero in frequency to fix the permittivity, and that vibration is taken as real and very soft.", "An electron that might trap itself beside it wasn't sought. Only the nearest neighbours are listed, so longer bonds may be left out. In such a compound of Bi, HSE06's gap may be too wide as well as too narrow, and the levels' depths err with it. The edges' error also passes into the formation energies of charged states, and of those with a shallow or localised carrier.", "The remaining notes are on the crystal's structure and ground state.", "Without spin–orbit coupling, the gap in r²SCAN+rVV10 of a compound of Pb, Bi or Po can be far wider than the real one, as it is in PbTe and Bi₂Te₃.", "With spin–orbit coupling a gap in r²SCAN+rVV10 is usually too narrow, so it needn't be nearer the real one than the gap without."], "caution": "Some of these results are doubtful; see the notes after them.", "values": {"host_band_gap_eV": 3.13, "stable_charges": [0, -1], "further_charges_may_be_stable": true, "transition_levels": [{"charges": "0/-1", "above_valence_band_eV": 0.73, "below_conduction_band_eV": 2.4}], "formation_energy_with_fermi_level_at_valence_band_top_eV": {"0": 1.58, "-1": 2.31, "-2": 5.65}, "formation_energy_with_fermi_level_in_mid_gap_eV": 0.75, "growth_for_these_energies": {"favours_the_defect": "most", "chemical_potentials_from_elements_at_0_K_eV": {"Co": 0.0, "Bi": -0.36}, "in_equilibrium_with": ["Br₂ gas at 1000 K and 1 bar", "elemental Co", "solid Cs₃BiBr₆ from OQMD"]}, "unpaired_electrons": {"0": null, "-1": 3}}, "structure": {"cell": {"a": 7.896, "c": 9.798}, "sites": [["Cs", "1a", 0, 0, 0], ["Cs", "2d", "1/3", "2/3", 0.336], ["Bi", "2d", "1/3", "2/3", 0.8068], ["Br", "3e", 0.5, 0, 0], ["Br", "6i", 0.1638, 0.8362, 0.6593]], "relaxed_in": "r²SCAN+rVV10", "starting_structure": "a measured one from the Crystallography Open Database"}, "ground_state": {"method": "r²SCAN+rVV10", "program": "our DFT code", "energy_above_hull_meV_per_atom": 0, "magnetic_order": "none"}, "notes_on_the_results": {"notes": ["Aligned by the mean electrostatic potential, HSE06's valence-band top lies 0.24 eV below r²SCAN+rVV10's, and its conduction-band bottom 0.14 eV above r²SCAN+rVV10's, whose gap is 2.75 eV with the supercell's settings. These values leave out spin–orbit coupling, which narrows the ground state's gap by 0.85 eV. Unless it is said below, a deep level stays put while those edges move, so its depth changes by that edge's shift.", "At a charge of 0, it has 6 Br at 2.38 to 2.49 Å, where Bi had 6 Br at 2.73 to 2.96 Å, and lies 0.4 Å off the site. At a charge of −1, with three unpaired electrons and 90% of the atoms' spin on one Co, it has 6 Br at 2.45 to 2.85 Å, where Bi had 6 Br at 2.73 to 2.96 Å. At a charge of +1 the defect has the localised hole. 75% of its orbital is on one Co, with 16% in all on two Br nearby. The Co's 6 bonds to Br, of 2.38 to 2.49 Å, shorten by 0.02 Å. Farther out, five Cs at 4.68 to 4.73 Å move most, by 0.16 to 0.21 Å outwards.", "The following capture's numbers are only for information, and aren't settled, since the energy of one of its two charges isn't. At a charge of +1 the defect can capture an electron from the conduction-band bottom, which frees 2.78 eV. The atoms then move, by 5.7 amu^½ Å in mass-weighted distance, and give 0.46 eV to phonons, so the emission peaks at 2.32 eV. Of that relaxation, 0.23 eV is the correction for the cell's size, mostly for the ions' polarisation beyond it. The motion and its forces are only those within the cell. By the forces that set off that motion, the phonons' mean energy is 17 meV, and so the Huang–Rhys factor is 28. That makes the band 0.21 eV wide at half its height in the cold, and 0.37 eV at 300 K. The two states' parabolas cross 2.9 eV up, which is the classical barrier to capture without light. Any error in HSE06's gap passes into these energies.", "Where Co has a partly filled d or f shell, its levels are less sure, since r²SCAN misplaces such a shell. The spin isn't settled, since with four unpaired electrons the charge of 0 lies only about 0.01 eV higher than with none.", "At a charge of +1 no opposite charge draws the hole, and the perfect crystal may trap one about as deeply, as it did in about half of our other such cases. So that charge's energy and levels aren't settled. Whether a charge more positive than 0 is stable isn't known, since that turns on an energy that this method can't give.", "These numbers aren't settled, and are only for information. With the Fermi level at the valence-band top, the formation energy came out at 1.23 eV at a charge of +1. A localised carrier's energy is from an orbital of the distorted cell without it, and moves with its band edge from r²SCAN to HSE06. Counted from the valence-band top, the runs put the level (+1/0) at 0.35 eV.", "Br₂ is taken as no richer than at 1000 K and 1 bar, and all else is at 0 K. With the Fermi level less than 0.82 eV below the conduction-band bottom its energy is below zero, so it would form until it had pushed the Fermi level back.", "Another form of this crystal is 4 meV per atom lower, so this one may be unstable to a distortion that this supercell can't hold."]}, "run_times": {"this_property": ["Our DFT code, r²SCAN single point, 2 runs (14 atoms): 8 s (18 k-points) and 23 s (100 k-points) on 4 vCPUs (AMD EPYC).", "Our DFT code, r²SCAN single point with band energies (14 atoms, 18 k-points, bands at 45 k-points): 11 s on 16 vCPUs (AMD EPYC).", "Our DFT code, r²SCAN single point with band energies (14 atoms, 18 k-points, bands at 15 k-points): 18 s on 4 vCPUs (AMD EPYC).", "Our DFT code, HSE06 single point with band energies (14 atoms, 18 k-points, bands at 2 k-points): 85 s on 16 vCPUs (Intel Xeon).", "Our DFT code, r²SCAN single point with band energies (14 atoms, 36 k-points, bands at 4 k-points): 14 s on 4 vCPUs (Intel Xeon).", "Our DFT code, r²SCAN DFPT Γ-point phonons, permittivity and Born charges with their ground state (14 atoms, 36 k-points, further k-points of its own for the field's response): 56 s on 16 vCPUs (Intel Xeon).", "pydefect, finite-size charge corrections, 32 runs: 2 to 4 s each on 4 vCPUs, summing to 73 s.", "Its runs, timed or not, include those on the perfect crystal, and any on an element, but not those behind its hull of competing phases."]}}